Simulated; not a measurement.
{"formula": "KOs2O6", "space_group": "Fd-3m", "property": "relaxed structure and ground state", "method": {"name": "B3LYP", "program": "dft", "in_general": "The crystal is relaxed with density functional theory in a plane-wave PAW code, using B3LYP, a hybrid functional that was fitted to molecules, with a fifth of exact exchange, with spin. DFT starts from a learned potential's guess (PET-MAD or PET-OMat) where that lies near the starting structure, and from the starting structure too where the guess goes far. A few collinear magnetic orders are tried wherever a moment survives, and the relaxation keeps the starting symmetry unless such an order lowers it. All this is at 0 K, for perfectly ordered crystals, without zero-point energy, spin–orbit coupling, a Hubbard U or long-range dispersion forces. Here r²SCAN relaxes each crystal first and searches its magnetic orders. B3LYP then relaxes it again on a coarser k-mesh, and its energy is corrected to the usual mesh by the change that r²SCAN shows between the two. In HSE06, where we tested it, that leaves an error of about 2 meV per atom in an insulator, and up to 20 in a metal. Where both functionals give a crystal no moments and a gap of over 0.15 eV, and r²SCAN shows that the coarser mesh displaces its structure, that is corrected in the same way."}, "notes": ["B3LYP began from r²SCAN's result, and ran on a coarser k-mesh. Its energy is corrected to the usual mesh by the change that r²SCAN shows between the two, which in a metal leaves it uncertain by 5 to 20 meV per atom."], "caution": "Some of these results are doubtful; see the notes after them.", "values": {"volume_Å3_per_atom": 14.56, "density_g_per_cm3": 6.53, "formation_energy_eV_per_atom": -1.252, "band_gap_eV": 0.0, "magnetic_order": "antiferromagnetic", "net_spin_moment_μB_per_formula_unit": 0.0, "largest_atomic_spin_moment_μB": 0.89}, "structure": {"origin_choice": 2, "cell": {"a": 10.159}, "sites": [["K", "8a", 0.125, 0.125, 0.125], ["Os", "16d", 0.5, 0.5, 0.5], ["O", "48f", 0.4337, 0.125, 0.125]], "relaxed_in": "B3LYP", "starting_structure": "a measured one from the Crystallography Open Database", "before_relaxation": {"space_group": "Fd-3m", "origin_choice": 2, "cell": {"a": 10.086}, "sites": [["K", "8a", 0.125, 0.125, 0.125], ["Os", "16d", 0.5, 0.5, 0.5], ["O", "48f", 0.436, 0.125, 0.125]]}}, "measured": ["Measured at an unlisted temperature: a = 10.086 Å (Journal of Solid State Chemistry 179, 336, 2006; COD 1529026). The relaxed volume is 2.2% larger. In the measured cell, the relaxed fractional coordinates put every atom within 0.03 Å of its measured place."], "notes_on_the_results": {"notes": ["Relaxed KOs₂O₆: space group Fd-3m, 18 atoms in the primitive cell, 14.56 Å³ per atom, 6.53 g/cm³", "Neighbours: K has 18 O (6 at 3.14 and 12 at 3.64 Å). Os has 6 O at 1.92 Å [OsO₆ octahedron]. O has 2 Os at 1.92 Å (139° apart) and 3 K (1 at 3.14 and 2 at 3.64 Å). The shortest Os–Os distance is 3.59 Å.", "Formation energy: −1.252 eV per atom, from bcc K (space group Im-3m), hcp Os (space group P6_3/mmc) and O₂ molecules.", "Magnetism: antiferromagnetic, with no net moment. Spins are opposed in 2/3 of the Os–Os pairs at 3.59 Å. The spins form (210) layers 1.1 Å apart, two up and two down. The moments within atomic spheres, whose radii are about 0.4 of each atom's shortest bond and so grow with it, are Os ±0.89; O ±0.05 and 0.00 μB. r²SCAN searched the magnetic orders from six collinear starts, and its best with opposed spins was then relaxed in B3LYP, as were parallel spins. In B3LYP it lies 44 meV per Os below them, give or take 225 on these k-meshes, which is too little to rank them. In r²SCAN itself, the best order with opposed spins lies 57 meV per Os below parallel spins.", "This order shifts atoms by up to 0.08 Å, which is averaged out in the structure above.", "r²SCAN had relaxed the crystal to 14.26 Å³ per atom.", "Band gap (B3LYP): none, so it is a metal. The run keeps the crystal's symmetry, so it would miss a gap that needs orbitals or charges to order."]}, "run_times": {"this_calculation": ["r²SCAN single point, 11 runs: from 6 s (18 atoms, 4×4×4 k-mesh, light settings) to 34 s (36 atoms, 16 k-points, spin-polarised) on 4 vCPUs (AMD EPYC), summing to 3.0 min.", "r²SCAN single point, 10 runs (36 atoms, spin-polarised): from 8 s (32 k-points, light settings) to 81 s (245 k-points) on 16 vCPUs, summing to 5.4 min.", "r²SCAN relaxation, 7 runs: from 7 s (18 atoms, 6×6×6 k-mesh, spin-polarised, 4 steps) to 1.7 min (36 atoms, 72 k-points, spin-polarised, 7 steps) on 16 vCPUs, summing to 5.0 min.", "r²SCAN single point (36 atoms, 32 k-points, spin-polarised, light settings): 3.7 min on 16 vCPUs (Intel Xeon).", "r²SCAN+U single point, 16 runs (18 atoms): from 4 s (4×4×4 k-mesh, light settings) to 19 s (4×4×4 k-mesh, spin-polarised) on 4 vCPUs (AMD EPYC), summing to 2.7 min.", "r²SCAN+U single point, 4 runs (spin-polarised): from 8 s to 24 s (both of those: 18 atoms, 7×7×7 k-mesh) on 16 vCPUs (Intel Xeon), summing to 61 s.", "r²SCAN+U search for the lowest filling of the orbitals, 2 runs (18 atoms, 2×2×2 k-mesh, spin-polarised, light settings): 8 to 78 s each on 4 vCPUs (AMD EPYC).", "B3LYP single point, 5 runs (36 atoms, 16 k-points, spin-polarised): 4.5 to 19 min each on 32 vCPUs, summing to 46 min.", "B3LYP single point, 2 runs (36 atoms, 16 k-points): 8.9 to 9.7 min each on 16 vCPUs (Intel Xeon).", "PBEsol+U single point, 10 runs (36 atoms, 4 k-points, spin-polarised): 7 to 12 s each on 4 vCPUs (AMD EPYC), summing to 94 s.", "PBEsol+U search for the lowest filling of the orbitals, 2 runs (36 atoms, 4 k-points, spin-polarised, light settings): 64 s to 4.0 min each on 4 vCPUs (AMD EPYC).", "B3LYP relaxation, 2 runs (36 atoms, 16 k-points, spin-polarised, 5 steps): 18 to 28 min each on 32 vCPUs (AMD EPYC).", "Together these used 59 vCPU-hours."]}}